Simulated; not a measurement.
{"subject": "Segregation of N as an interstitial to the coincidence interface of C54 TiSi2(001) with Ru(0001)", "series": ["Guests as interstitials at the coincidence interface of C54 TiSi2(001) with Ru(0001), in which the guest changes", "N as an interstitial at the interfaces of TiSi2 (C54), in which the other material or the faces that meet changes"], "method": "Plane-wave PAW r²SCAN, at a cutoff of 510 eV, with no spin–orbit coupling, zero-point energy or entropy. The periodic cell has 132 sites and one guest for every 0.79 nm² of the interface, 9.5 Å from its images. Its size is fixed, and its second interface, whose atoms are held, is 14.9 Å away across the TiSi2. The learned potential PET-MAD proposed forms at the interface from 66 starts. r²SCAN relaxed 6 of those forms, mostly the likeliest to be lowest. The perfect crystal, in a cell of 96 sites, was searched likewise. Throughout, the perfect crystal included, the guest is an added atom. It may prefer another sort of site, which isn't compared here. A guest beside a vacancy wasn't tried, and a large one may lie lower there. Nor was it tried on the sites of the Ru or inside that, where it may lie lower. Relaxations ran to 0.015 eV/Å, looser than the program's default, on 6 k-points with a Gaussian smearing of 0.25 eV. Each energy is a single point on 31 k-points, at a smearing of 0.15 eV, with a search for lower electronic states, extrapolated to no smearing. In those the program solves a few k-points and interpolates to the rest, which isn't its default, and the search's trials take a coarser mesh. The other cells' meshes are about as dense. The other methods are such single points on r²SCAN's lowest structures, scaled to their own volume of TiSi2: PBEsol (480 eV, lengths × 0.996) and RPBE (480 eV, lengths × 1.0114). Neighbours are an element's atoms up to 1.25 times as far as its nearest. A segregation energy is a form's energy less that of the guest's lowest form in the perfect crystal, so a negative one means that the interface binds it. Whether the guest would dissolve or precipitate isn't tested.", "known_errors": "In our tests on 6 cases at interfaces, twice the area moved the lowest segregation energy by 0.04 eV on average (8% of the mean size, and at most 0.11 eV), and the change in the work of separation by 0.07 eV on average (8% of the mean size, and at most 0.18 eV). Harder searches on other potentials found a form over 0.05 eV lower, in the bulk or at the interface, in none of 20 random cases, and on the faces in 4 of 20. None of those tests had a compound wire or SiO2. An added guest in a conducting compound has many forms. ", "lab_check": "Too few measurements could be compared to pass or fail our segregation energies at interfaces. Against the only one, a loosely measured enthalpy at Al's interface with Al₂O₃, r²SCAN bound the guest too weakly, by 57% of the measured size.", "clean_interface": {"method": "r²SCAN", "surface_cells_of_wire_and_partner": [1, 3], "angle_between_their_shortest_lattice_vectors_deg": 29.9, "wire_strain_percent": 0, "partner_principal_strains_percent": [2.0, 1.4], "wire_thickness_A": 14.9, "partner_thickness_A": 8.4, "wire_atoms_in_a_full_layer": 12, "wire_atoms_added_at_the_interface": 0, "wires_outer_layers": [{"atoms": 12, "spacing_from_the_partners_first_layer_A": 1.99}], "pairs_across_the_interface": {"Si-Ru": {"shortest_A": 2.45, "within_3.08_A": {"pairs_per_nm2": 30.5, "mean_A": 2.51}}, "Ti-Ru": {"shortest_A": 2.61, "within_3.67_A": {"pairs_per_nm2": 15.3, "mean_A": 2.63}}}, "work_of_separation_J_m2": 4.92, "work_of_parting_one_layer_within_the_wire_J_m2": 3.43, "found_by": "learned potentials' searches over translations and the number of the wire's formula units, with the lowest forms relaxed in r²SCAN. The orientation and termination were chosen, and the interface was kept sharp."}, "in_the_perfect_crystal": [{"form": "interstitial", "r²SCAN": {"nearest_site_of_the_clean_cell_A": 1.45, "guest_to_neighbours_A": {"Si": [1.74, 1.74], "Ti": [1.88, 2.3, 2.3]}, "guest_Voronoi_volume_A3": 9.1, "largest_move_of_the_host_A": 0.33, "guest_Bader_charge_e": -2.22}}, {"form": "interstitial", "r²SCAN": {"nearest_site_of_the_clean_cell_A": 1.62, "guest_to_neighbours_A": {"Si": [1.81, 1.84, 1.91], "Ti": [1.89, 2.32]}, "guest_Voronoi_volume_A3": 8.6, "largest_move_of_the_host_A": 0.32, "guest_Bader_charge_e": -2.31, "above_the_lowest_eV": 0.63}}], "at_the_interface": [{"form": "interstitial, 1.1 Å from the plane", "such_places_per_nm2": 5.09, "r²SCAN": {"nearest_site_of_the_clean_cell_A": 1.44, "guest_to_neighbours_A": {"Si": [1.78, 1.8], "Ti": [1.95, 2.12], "Ru": [2.17]}, "guest_Voronoi_volume_A3": 9.2, "largest_move_of_the_host_A": 0.35, "guest_Bader_charge_e": -2.11, "segregation_energy_eV": -0.33}}, {"form": "interstitial, 2.8 Å from the plane", "such_places_per_nm2": 5.09, "r²SCAN": {"nearest_site_of_the_clean_cell_A": 1.48, "guest_to_neighbours_A": {"Si": [1.74, 1.74], "Ti": [1.9, 2.32, 2.35]}, "guest_Voronoi_volume_A3": 9.4, "largest_move_of_the_host_A": 0.33, "guest_Bader_charge_e": -2.24, "segregation_energy_eV": -0.06}}, {"form": "interstitial, 2.1 Å from the plane", "such_places_per_nm2": 5.09, "r²SCAN": {"nearest_site_of_the_clean_cell_A": 1.59, "guest_to_neighbours_A": {"Si": [1.77, 1.78], "Ti": [1.89, 2.01]}, "guest_Voronoi_volume_A3": 8.9, "largest_move_of_the_host_A": 0.25, "guest_Bader_charge_e": -2.16, "segregation_energy_eV": 0.08}}, {"form": "interstitial, 2.3 Å from the plane", "such_places_per_nm2": 5.09, "r²SCAN": {"nearest_site_of_the_clean_cell_A": 1.58, "guest_to_neighbours_A": {"Si": [1.77, 1.88, 1.92], "Ti": [1.95, 2.37]}, "guest_Voronoi_volume_A3": 8.9, "largest_move_of_the_host_A": 0.23, "guest_Bader_charge_e": -2.31, "segregation_energy_eV": 0.09}}, {"form": "interstitial, 2.1 Å from the plane", "such_places_per_nm2": 5.09, "r²SCAN": {"nearest_site_of_the_clean_cell_A": 1.27, "guest_to_neighbours_A": {"Si": [1.69, 1.83], "Ti": [1.94, 2.34]}, "guest_Voronoi_volume_A3": 9.6, "largest_move_of_the_host_A": 0.43, "guest_Bader_charge_e": -2.15, "segregation_energy_eV": 0.25}}], "lowest_form": {"segregation_energy_eV": {"r²SCAN": -0.33, "PBEsol": -0.32, "RPBE": -0.28}, "agreement": "The methods agree on the sign. In r²SCAN, PBEsol and RPBE the interface binds the guest. They span 0.05 eV, or 15% of the largest."}, "cohesion": {"method": "The cell is parted between its two materials by 13 Å of vacuum, with a dipole correction, and relaxed. The change in the work of separation is the guest's energy on the faces less that in its lowest form at the interface (Rice and Wang's measure), so a positive one strengthens it and a negative one embrittles it. This is ideal brittle parting, with no plasticity, and it matters only as far as the guest gathers there. r²SCAN relaxed 6 of the potential's forms on the faces. The two materials stay joined at the cell's second interface.", "lab_check": "This sort missed its lab check, of the sign of a guest's effect on adhesion. With the guest in the lowest form that counted on either face, r²SCAN (in some cases r²SCAN+rVV10) had the right sign in 12 of 13 cases where it lowers a measured adhesion, and in 6 of 11 where it raises one (3 of 11 before we found values on oxides' faces unsound, and stopped counting them). With the guest kept on the wire's face those were 9 of 13 and 9 of 11. Most of the measurements are loose, and a bare face can be far more reactive than a real one.", "with_the_guest_on_the_face_of_the_wire": {"form": "added, 0.8 Å beyond the outermost plane of the face of TiSi2", "r²SCAN": {"guest_to_neighbours_A": {"Si": [1.75, 1.75], "Ti": [2.35, 2.46]}, "largest_move_of_the_host_A": 0.29, "guest_Bader_charge_e": -2.2, "change_in_work_function_eV": 0.09, "segregation_energy_eV": -2.27}, "change_in_work_of_separation_eV_per_guest": {"r²SCAN": -1.94, "PBEsol": -1.93, "RPBE": -1.94}, "at_this_coverage": {"r²SCAN": {"J_m2": -0.4, "percent_of_the_clean_work": -8.0}}, "agreement": "The methods agree on the sign. In r²SCAN, PBEsol and RPBE it lowers the work of separation of the interface. They span 0.01 eV, or 1% of the largest."}, "with_the_guest_on_the_face_of_the_other_material": {"form": "added, 1.0 Å beyond the outermost plane of the face of Ru", "r²SCAN": {"guest_to_neighbours_A": {"Ru": [1.91, 1.91, 1.92]}, "largest_move_of_the_host_A": 0.11, "guest_Bader_charge_e": -0.94, "change_in_work_function_eV": 0.14, "segregation_energy_eV": -1.83}, "change_in_work_of_separation_eV_per_guest": {"r²SCAN": -1.5, "PBEsol": -1.65, "RPBE": -1.61}, "at_this_coverage": {"r²SCAN": {"J_m2": -0.31, "percent_of_the_clean_work": -6.2}}, "agreement": "The methods agree on the sign. In r²SCAN, PBEsol and RPBE it lowers the work of this parting, which isn't the easiest. They span 0.15 eV, or 9% of the largest."}, "notes_on_the_results": {"doubts": ["The clean TiSi2 parts more easily within itself, so this isn't where the joint would break, and its own atoms may also gain by staying on the other face."]}}, "structure": {"about": "The lowest form at the interface, relaxed in r²SCAN, in Å, from the guest outwards. The interface is normal to z.", "cell": [[9.515, 0.0, 0.0], [4.715, 8.265, 0.0], [-1.969, -2.081, 23.231]], "atoms": "N 0.00 0.00 0.00; Si 0.77 -1.59 0.21; Si 0.78 1.60 0.21; Ti -1.95 0.02 -0.06; Ti 0.59 0.05 -2.04; Ru -0.21 -0.03 2.16; Ti 3.03 0.04 0.02; Si -1.79 1.47 -2.14; Si -1.86 -1.41 -2.15; Ru 2.16 1.34 2.13; Si -1.77 -2.80 0.18; Ru 2.18 -1.40 2.10; Si -1.85 2.83 0.18; Ru -0.28 2.74 2.08; Si 0.66 -2.68 -2.11; Si 0.55 2.74 -2.10; Ru -0.24 -2.80 2.11; Ru -2.63 -1.40 2.02; Ru -2.65 1.35 2.06; Si 2.95 -1.38 -2.08; Si 2.99 1.45 -2.08; Si 2.97 2.86 0.17; Si 3.01 -2.82 0.18; Ti 0.59 -4.12 -0.06; Si -0.62 0.71 -4.23; Si -4.25 -1.37 0.15; Ru 0.52 1.34 4.23; Ru 0.54 -1.41 4.23; Ru -1.86 -0.03 4.18; Si 1.84 -0.61 -4.21; Ti -4.18 0.04 -2.07; Ti -0.57 -2.01 -4.24; Ru 4.49 -0.03 2.14; Ti -1.79 4.18 -2.06; Ti 1.79 2.12 -4.23; Ru 2.12 -4.16 2.16; Ru 2.92 -0.03 4.24; Si -2.93 -0.60 -4.24; Si -4.11 -2.68 -2.11; Ru -1.87 2.73 4.24; Ru -2.64 -4.17 2.15; Ru -1.85 -2.79 4.24; Si 5.31 1.41 0.14; Ti 2.97 4.17 -2.07; Si -0.56 3.52 -4.23; Ti -2.97 2.12 -4.25; Ru 4.50 2.74 2.08; Si 1.79 -3.42 -4.24; Ti -4.16 -4.08 -0.04; Ru 2.90 2.74 4.26; Ru 2.92 -2.79 4.25; Si 4.14 0.71 -4.23; Ru 0.54 -4.16 4.23; Ru -4.99 -2.80 2.10; Ru -4.21 -1.40 4.24; Si -2.97 -3.43 -4.23; Ru -0.28 -0.04 6.33; Si 5.32 2.75 -2.13; Si -0.53 -0.62 -6.36; Si 1.78 0.72 -6.35; Ti -0.57 2.12 -6.36; Ru 2.10 1.34 6.30; Ru 2.12 -1.41 6.30; Ru -0.28 2.72 6.30; Ru -0.26 -2.78 6.30; Ti 1.83 -2.01 -6.35; Ru 5.29 1.34 4.24; Si 4.20 3.53 -4.23; Ru -2.65 1.34 6.30; Ru -2.63 -1.40 6.30; Si -2.97 0.73 -6.37; Ti -5.33 -2.01 -4.23; Si -0.57 -3.41 -6.36; Ru -4.21 -4.16 4.23; Ti -2.93 -2.02 -6.36; Si 1.83 3.51 -6.36; Si 4.23 -0.62 -6.35; Ru 4.49 -0.03 6.33; Ru 2.12 -4.17 6.33; Ti 4.18 2.12 -6.36; Ru -2.64 -4.16 6.33; Ru 4.48 2.72 6.31; Ru 0.50 1.34 8.40; Ru -5.01 -2.79 6.31; Ru 0.52 -1.40 8.44; Si 0.60 -1.33 -8.49; Si 0.67 1.46 -8.48; Ti -1.74 0.06 -8.48; Ru -1.85 -0.03 8.48; Ru 2.90 -0.03 8.48; Si -5.33 -3.41 -6.36; Ti 3.02 0.06 -8.48; Ru -1.86 -2.80 8.40; Si -1.69 -2.67 -8.49; Ru -1.88 2.74 8.44; Si -1.80 2.80 -8.49; Ru 2.88 2.74 8.44; Si 3.07 -2.67 -8.48; Si 2.96 2.80 -8.49; Ru 0.55 -4.16 8.48; Ti 0.62 4.19 -8.48; Ru -4.26 1.34 8.40; Ru -4.23 -1.40 8.44; Si -4.16 -1.33 -8.49; Si 6.59 3.52 -6.36; Si 5.43 1.46 -8.49; Ru -4.21 -4.16 8.48; Ti -0.18 -0.02 10.55; Ti 0.65 0.07 -10.64; Si 2.15 1.41 10.37; Si 2.21 -1.42 10.37; Si -0.21 -2.72 10.37; Si -0.19 2.71 10.37; Si -2.55 -1.42 10.37; Si -2.61 1.41 10.37; Si -1.78 -1.32 -10.61; Si -1.69 1.45 -10.61; Ti 5.37 4.19 -8.48; Si 0.71 -2.68 -10.61; Si 0.58 2.81 -10.60; Ru -6.62 -2.80 8.40; Si 2.98 -1.32 -10.60; Si 3.07 1.45 -10.61; Ti -4.11 0.07 -10.64; Ti -1.75 4.20 -10.64; Ti -2.54 -4.15 10.55; Ti -4.94 -0.02 10.55; Si 4.57 2.71 10.37; Si -4.05 -2.69 -10.61; Si -4.96 -2.72 10.37; Ti 3.00 4.20 -10.64; Si 5.34 2.81 -10.61; Ti -7.29 -4.15 10.55"}, "run_times": ["relaxations with the learned potential PET-MAD, which propose the guest's sites, 4 runs (96 to 132 atoms): 174 to 309 s each on 16 vCPUs (AMD EPYC).", "r²SCAN relaxation, 28 runs (96 to 133 atoms): 71 to 2,593 s each on 8 vCPUs (AMD EPYC, AMD EPYC 9755, Intel Xeon).", "r²SCAN single point, with a search for lower electronic states, in the DFT code, 3 runs (96 to 97 atoms): 318 to 489 s each on 8 vCPUs (AMD EPYC).", "PBEsol stresses of the perfect crystal, for its lattice, in the DFT code (6 atoms): 76 s on 16 vCPUs (AMD EPYC).", "PBEsol single point, with a search for lower electronic states, in the DFT code, 2 runs (96 to 97 atoms): 182 to 287 s each on 8 vCPUs (AMD EPYC).", "RPBE stresses of the perfect crystal, for its lattice, in the DFT code (6 atoms): 59 s on 16 vCPUs (AMD EPYC).", "RPBE single point, with a search for lower electronic states, in the DFT code, 2 runs (96 to 97 atoms): 148 to 249 s each on 8 vCPUs (AMD EPYC).", "r²SCAN single point, with a search for lower electronic states, in the DFT code, 10 runs (132 to 133 atoms): 459 to 1,836 s each on 16 vCPUs (AMD EPYC, AMD EPYC 9755, Intel Xeon).", "PBEsol single point, with a search for lower electronic states, in the DFT code, 6 runs (132 to 133 atoms): 484 to 1,758 s each on 16 vCPUs (AMD EPYC, Intel Xeon).", "RPBE single point, with a search for lower electronic states, in the DFT code, 6 runs (132 to 133 atoms): 579 to 1,404 s each on 16 vCPUs (AMD EPYC, Intel Xeon)."]}